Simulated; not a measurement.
{"formula": "Ba2YCu3O7", "space_group": "Pmmm", "property": "relaxed structure and ground state", "method": {"name": "vdW-DF3-opt2", "program": "VASP 6.6.1", "in_general": "The crystal is relaxed with density functional theory in VASP, a plane-wave PAW code, using vdW-DF3-opt2, a nonlocal van der Waals functional, with spin. DFT starts from a learned potential's guess (PET-MAD or PET-OMat) where that lies near the starting structure, and from the starting structure too where the guess goes far. A few collinear magnetic orders are tried wherever a moment survives, and the relaxation keeps the starting symmetry unless such an order lowers it. All this is at 0 K, for perfectly ordered crystals, without zero-point energy, spin–orbit coupling or a Hubbard U. VASP gives the energies, forces and stresses, and our own optimiser moves the atoms and the cell, with the stress corrected for the finite cutoff."}, "structure": {"cell": {"a": 3.806, "b": 3.895, "c": 11.593}, "sites": [["Ba", "2q", 0, 0, 0.3187], ["Y", "1a", 0, 0, 0], ["Cu", "1h", 0.5, 0.5, 0.5], ["Cu", "2t", 0.5, 0.5, 0.1478], ["O", "1d", 0.5, 0, 0.5], ["O", "2r", 0, 0.5, 0.1213], ["O", "2s", 0.5, 0, 0.1229], ["O", "2t", 0.5, 0.5, 0.3385]], "relaxed_in": "vdW-DF3-opt2", "starting_structure": "a measured one from the Crystallography Open Database", "before_relaxation": {"space_group": "Pmmm", "cell": {"a": 3.814, "b": 3.881, "c": 11.639}, "sites": [["Ba", "2q", 0, 0, 0.3173], ["Y", "1a", 0, 0, 0], ["Cu", "1h", 0.5, 0.5, 0.5], ["Cu", "2t", 0.5, 0.5, 0.1455], ["O", "1d", 0.5, 0, 0.5], ["O", "2r", 0, 0.5, 0.1225], ["O", "2s", 0.5, 0, 0.123], ["O", "2t", 0.5, 0.5, 0.3412]]}}, "values": {"volume_Å3_per_atom": 13.22, "density_g_per_cm3": 6.44, "formation_energy_eV_per_atom": -2.04, "band_gap_eV": 0.0, "magnetic_order": "none"}, "measured": ["Measured at an unlisted temperature: a = 3.814 Å, b = 3.881 Å and c = 11.639 Å (Capponi et al., Europhysics Letters (EPL), 1987; COD 1001455). The relaxed volume is 0.2% smaller. In the measured cell, the relaxed fractional coordinates put every atom within 0.04 Å of its measured place."], "notes_on_the_results": {"notes": ["Relaxed Ba₂YCu₃O₇: space group Pmmm, 13 atoms in the primitive cell, 13.22 Å³ per atom, 6.44 g/cm³", "Neighbours: Ba has 10 O at 2.73 to 3.01 Å. Y has 8 O (4 at 2.38 and 4 at 2.40 Å) [YO₈ cube]. Cu1 has 4 O (2 at 1.87 and 2 at 1.95 Å) [CuO₄ square]. Cu2 has 5 O (2 at 1.93, 2 at 1.97 and 1 at 2.21 Å) [CuO₅ square pyramid]. O1 has 2 Cu at 1.95 Å (180° apart) and 4 Ba at 2.84 Å. O2 and O3 have 2 Cu at 1.93 to 1.97 Å (162 to 163° apart), 2 Y at 2.38 to 2.40 Å and 2 Ba at 2.96 to 3.01 Å. O4 has 2 Cu at 1.87 and 2.21 Å (180° apart) and 4 Ba at 2.73 Å. The shortest Y–Cu distance is 3.22 Å, Ba–Cu 3.37 Å, Cu–Cu 3.43 Å, Ba–Y 3.69 Å, Ba–Ba 3.81 Å and Y–Y 3.81 Å.", "Formation energy: −2.040 eV per atom, from bcc Ba (space group Im-3m), hcp Y (space group P6_3/mmc), fcc Cu (space group Fm-3m) and O₂ molecules.", "Magnetism: no moments. No lower state came from starting with parallel or opposed spins.", "Band gap (vdW-DF3-opt2): none, so it is a metal. The density of states at the Fermi level, averaged over about 0.1 eV, is 0.29 per eV per atom."]}, "run_times": {"this_calculation": ["VASP, vdW-DF3-opt2 single point, 8 runs (13 atoms): from 52 s (32 k-points, spin-polarised, light settings) to 3.0 min (100 k-points, spin-polarised, light settings) on 16 vCPUs, summing to 14 min.", "VASP, vdW-DF3-opt2 single point, 4 runs (26 atoms, 48 k-points, spin-polarised, light settings): 2.9 to 5.3 min each on 32 vCPUs, summing to 16 min.", "The learned potential PET-OMat, finite-difference Hessian to precondition DFT's relaxation, 2 runs (13 atoms): 10 to 11 s each on 4 vCPUs (AMD EPYC).", "VASP, vdW-DF3-opt2 relaxation, 2 runs (13 atoms): 8.9 min (120 k-points, 4 steps) and 9.8 min (270 k-points, 3 steps) on 16 vCPUs.", "VASP, vdW-DF3-opt2 single point with band energies (13 atoms, 270 k-points, bands at 142 k-points): 5.1 min on 16 vCPUs (AMD EPYC).", "Together these used 19 vCPU-hours."]}}